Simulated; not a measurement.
{"formula": "Ba2AlRuO6", "space_group": "R-3m", "property": "phonon spectrum", "method": {"name": "harmonic phonons by finite displacements in r²SCAN", "program": "The DFT code for the forces and phonopy 4.13 for the interpolation, with our own scripts for the force constants and sums", "known_error": "In our tests of r²SCAN on magnetic insulators, mostly with a U, the highest optical frequency at Γ, without any longitudinal shift, was typically 1% from the measured one and at worst 35% (17 crystals), and the entropy, which lacks the spins' part, up to 22% too low (4)."}, "notes": ["The force constants are from frozen waves at 4 distinct wavevectors, on a superlattice that is at least 11 Å across.", "The LO–TO splitting is from Born charges and ε∞ found by perturbation theory with PBEsol+U, on the crystal as relaxed in PBEsol+U, with a U of 3.5 eV on Ru, so the longitudinal modes and the highest frequency are less sure than the rest.", "The sums over the modes are given whether or not the crystal survives to each temperature, and leave out anharmonicity, thermal expansion and the spins' part.", "An instability between the calculated wavevectors could be missed, as could a weak one to a uniform strain.", "The Debye temperature is that of a Debye spectrum with the same mean frequency, and can lie far from the usual one, which rests on the sound waves.", "The dispersion's lines are in the reciprocal axes of the conventional cell, and run from Γ up to the wave that doubles the primitive cell. A point with * is interpolated, which is least sure for the lowest branches, and can make a real mode imaginary. At ζ = 0 the longitudinal modes have their shift for that direction.", "Wavevectors q are in the reciprocal axes of the conventional cell.", "The remaining notes are on the crystal's structure and ground state.", "r²SCAN can choose the wrong magnetic order, or give one to a crystal that really has none."], "caution": "The crystal's structure or ground state is in some doubt; see the notes after the results.", "structure": {"cell": {"a": 5.692, "c": 27.899}, "sites": [["Ba", "6c", 0, 0, 0.1286], ["Ba", "6c", 0, 0, 0.2857], ["Al", "3a", 0, 0, 0], ["Al", "3b", 0, 0, 0.5], ["Ru", "6c", 0, 0, 0.4084], ["O", "18h", 0.1487, 0.8513, 0.4563], ["O", "18h", 0.1635, 0.8365, 0.039]], "relaxed_in": "r²SCAN", "starting_structure": "a calculated one from the Alexandria database"}, "values": {"has_imaginary_modes": false, "highest_frequency_cm-1": 754, "optical_frequencies_at_gamma_cm-1": [85, 85, 91, 95, 98, 98, 109, 122, 122, 128, 150, 150, 152, 152, 155, 200, 200, 219, 219, 225, 245, 247, 278, 278, 294, 315, 320, 320, 341, 341, 347, 367, 367, 386, 386, 392, 397, 397, 420, 420, 468, 482, 482, 492, 492, 525, 525, 536, 562, 562, 594, 607, 607, 656, 662, 673, 754], "frequencies_at_zone_boundary_cm-1": {"q = (0, 0, 3/2)": [47, 47, 57, 57, 86, 87, 103, 108, 108, 112, 119, 119, 151, 151, 153, 153, 160, 175, 175, 184, 184, 188, 253, 253, 266, 278, 278, 290, 314, 314, 322, 322, 338, 382, 382, 386, 386, 387, 400, 400, 414, 414, 447, 473, 482, 482, 499, 499, 521, 521, 562, 562, 592, 605, 605, 641, 658, 674, 676, 754], "q = (1/2, 0, 1/2)": [73, 78, 83, 92, 93, 99, 103, 105, 107, 115, 117, 132, 147, 158, 161, 181, 183, 194, 208, 219, 235, 247, 253, 259, 271, 281, 291, 295, 296, 321, 337, 341, 343, 349, 350, 380, 385, 402, 409, 414, 419, 429, 440, 443, 480, 482, 503, 510, 517, 564, 566, 575, 595, 602, 602, 623, 632, 661, 692, 752], "q = (0, 1/2, 1)": [75, 76, 93, 95, 96, 97, 98, 105, 105, 113, 122, 136, 145, 156, 160, 180, 195, 203, 204, 216, 218, 237, 239, 272, 281, 289, 291, 294, 302, 322, 330, 333, 342, 353, 362, 373, 374, 375, 405, 415, 419, 425, 455, 469, 482, 499, 500, 522, 532, 535, 563, 570, 584, 585, 604, 635, 652, 661, 690, 745]}, "dispersion_cm-1": {"(ζ, 0, 0)": {"ζ = 0": [0, 0, 0, 85, 85, 91, 95, 98, 99, 109, 122, 122, 128, 150, 150, 152, 155, 174, 200, 204, 219, 219, 225, 245, 247, 278, 294, 303, 315, 320, 323, 341, 347, 367, 367, 386, 386, 392, 397, 397, 398, 420, 435, 468, 482, 484, 492, 492, 525, 525, 536, 562, 578, 594, 607, 656, 662, 673, 680, 754], "ζ = 3/4*": [62, 65, 77, 85, 88, 102, 106, 108, 110, 114, 116, 119, 142, 154, 158, 167, 175, 179, 193, 196, 213, 224, 247, 254, 270, 278, 294, 309, 309, 311, 323, 327, 336, 370, 371, 381, 384, 394, 404, 406, 415, 422, 428, 472, 482, 490, 503, 504, 519, 541, 563, 573, 576, 595, 604, 632, 651, 673, 684, 751], "ζ = 3/2": [75, 76, 93, 95, 96, 97, 98, 105, 105, 113, 122, 136, 145, 156, 160, 180, 195, 203, 204, 216, 218, 237, 239, 272, 281, 289, 291, 294, 302, 322, 330, 333, 342, 353, 362, 373, 374, 375, 405, 415, 419, 425, 455, 469, 482, 499, 500, 522, 532, 535, 563, 570, 584, 585, 604, 635, 652, 661, 690, 745]}, "(ζ, ζ, 0)": {"ζ = 0": [0, 0, 0, 85, 85, 91, 95, 98, 99, 109, 122, 122, 128, 150, 150, 152, 155, 174, 200, 204, 219, 219, 225, 245, 247, 278, 294, 303, 315, 320, 323, 341, 347, 367, 367, 386, 386, 392, 397, 397, 398, 420, 435, 468, 482, 484, 492, 492, 525, 525, 536, 562, 578, 594, 607, 656, 662, 673, 680, 754], "ζ = 1/3*": [75, 77, 87, 93, 95, 102, 106, 108, 110, 112, 118, 138, 138, 172, 178, 178, 196, 203, 208, 216, 223, 240, 244, 270, 273, 287, 294, 300, 311, 315, 327, 335, 348, 349, 358, 374, 383, 391, 395, 425, 427, 431, 438, 448, 483, 496, 496, 524, 529, 532, 570, 576, 589, 594, 615, 625, 635, 676, 679, 745], "ζ = 1/2": [75, 76, 93, 95, 96, 97, 98, 105, 105, 113, 122, 136, 145, 156, 160, 180, 195, 203, 204, 216, 218, 237, 239, 272, 281, 289, 291, 294, 302, 322, 330, 333, 342, 353, 362, 373, 374, 375, 405, 415, 419, 425, 455, 469, 482, 499, 500, 522, 532, 535, 563, 570, 584, 585, 604, 635, 652, 661, 690, 745]}, "(0, 0, ζ)": {"ζ = 0": [0, 0, 0, 85, 85, 91, 98, 98, 109, 110, 122, 122, 137, 150, 150, 152, 152, 155, 200, 200, 219, 219, 225, 245, 247, 278, 278, 294, 315, 320, 320, 341, 341, 367, 367, 386, 386, 392, 397, 397, 420, 420, 443, 470, 482, 482, 492, 492, 525, 525, 562, 562, 594, 607, 607, 638, 656, 668, 674, 754], "ζ = 3/4*": [26, 26, 58, 74, 74, 90, 102, 104, 104, 114, 121, 121, 143, 150, 150, 153, 153, 163, 184, 184, 209, 220, 239, 239, 258, 278, 278, 292, 317, 317, 328, 331, 331, 374, 374, 387, 387, 390, 398, 398, 417, 417, 445, 471, 482, 482, 495, 495, 523, 523, 562, 562, 593, 606, 606, 640, 657, 670, 676, 754], "ζ = 3/2": [47, 47, 57, 57, 86, 87, 103, 108, 108, 112, 119, 119, 151, 151, 153, 153, 160, 175, 175, 184, 184, 188, 253, 253, 266, 278, 278, 290, 314, 314, 322, 322, 338, 382, 382, 386, 386, 387, 400, 400, 414, 414, 447, 473, 482, 482, 499, 499, 521, 521, 562, 562, 592, 605, 605, 641, 658, 674, 676, 754]}}, "density_of_states": {"bin_width_cm-1": 40, "percent_of_modes": [0, 4, 14, 5, 7, 6, 5, 7, 7, 7, 7, 2, 6, 4, 6, 4, 3, 2, 2]}, "mean_frequency_cm-1": 335, "mean_frequency_by_element_cm-1": {"Ba": 108, "Al": 376, "Ru": 269, "O": 414}, "debye_temperature_of_the_mean_frequency_K": 642, "widest_gap_cm-1": 53, "branch_groups": [{"branches": 59, "range_cm-1": [0, 692], "kinetic_energy_percent": {"O": 59, "Ba": 20, "Al": 10, "Ru": 10}}, {"branches": 1, "range_cm-1": [745, 754], "kinetic_energy_percent": {"O": 94}}], "zero_point_energy_meV_per_atom": 62.3, "vibrational_free_energy_meV_per_atom": {"50 K": 62, "100 K": 60, "200 K": 50, "298 K": 32, "600 K": -59, "1000 K": -236}, "vibrational_entropy_J_per_K_mol_atoms": {"50 K": 1.5, "100 K": 5.5, "200 K": 13.8, "298 K": 20.9, "600 K": 36.1, "1000 K": 48.3}, "isochoric_heat_capacity_J_per_K_mol_atoms": {"50 K": 3.4, "100 K": 8.4, "200 K": 15.8, "298 K": 19.6, "600 K": 23.3, "1000 K": 24.3}, "isochoric_specific_heat_at_298_K_J_per_g_K": 0.393, "mean_on_site_force_constant_N_per_m": {"Ba": 109, "Al": 256, "Ru": 577, "O": 186}, "rms_displacement_along_one_axis_at_298_K_Å": {"Ba": 0.077, "Al": 0.065, "Ru": 0.054, "O": 0.079}, "rms_displacement_along_one_axis_at_0_K_Å": {"Ba": 0.035, "Al": 0.045, "Ru": 0.029, "O": 0.056}, "rms_displacement_by_axis_at_298_K_Å": {"Ba": {"c": 0.085, "perpendicular to c": 0.073}, "Al": {"c": 0.062, "perpendicular to c": 0.067}, "Ru": {"c": 0.053, "perpendicular to c": 0.055}, "O": {"c": 0.078, "perpendicular to c": 0.079}}}, "ground_state": {"method": "r²SCAN", "program": "dft", "energy_above_hull_meV_per_atom": 0, "magnetic_order": "antiferromagnetic"}, "notes_on_the_results": {"notes": ["The optical frequencies at Γ are without the shift of the longitudinal modes, which takes none above the highest.", "The zone's boundary is listed only where a wave doubles the cell. The softest mode there has 51% of its kinetic energy on Ba, 24% on Ru and 21% on O, and moves the atoms mostly perpendicular to c.", "The forces are those of its calculated antiferromagnetic order at 0 K.", "The remaining notes are on the crystal's structure and ground state.", "Without a U, the gap in r²SCAN of a compound with moments on an open d shell can be several times too narrow.", "The ground state leaves out spin–orbit coupling, which is strong on Ru, and can change or remove the moments, and with them the order and any gap."]}, "run_times": {"this_property": ["r²SCAN single point, 67 runs (spin-polarised): from 10 s (20 atoms, 128 k-points) to 2.6 min (40 atoms, 64 k-points) on 16 vCPUs, summing to 91 min.", "PBEsol+U single point, 2 runs (20 atoms, spin-polarised): 30 s (32 k-points) and 55 s (196 k-points) on 4 vCPUs (Intel Xeon).", "PBEsol+U relaxation (20 atoms, 32 k-points, spin-polarised, 6 steps): 55 s on 4 vCPUs (Intel Xeon).", "PBEsol+U single point with band energies, 3 runs (20 atoms, 196 k-points, spin-polarised): from 11 s (bands at 27 k-points) to 34 s (bands at 47 k-points) on 16 vCPUs, summing to 65 s.", "PBEsol+U DFPT permittivity and Born charges with their ground state (20 atoms, 108 k-points, further k-points of its own for the field's response, spin-polarised): 98 s on 16 vCPUs (Intel Xeon).", "phonopy, phonon spectrum and thermal properties from given force constants (20 atoms): 18 s on 4 vCPUs (Intel Xeon).", "phonopy, phonon density of states from given force constants (20 atoms): 8 s on 4 vCPUs (Intel Xeon).", "phonopy, phonon dispersion from given force constants (20 atoms): 2 s on 4 vCPUs (Intel Xeon).", "Together these used 25 vCPU-hours."]}}